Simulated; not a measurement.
{"formula": "Ba4MgU3O12", "space_group": "C2/m", "property": "magnetic ground state among collinear orders", "method": {"name": "r²SCAN+U (U = 1 eV on uranium)", "program": "dft", "known_error": "On oxides and halides of Ce and uranium we have tested it on only two measured magnets, which are too few to give its error."}, "notes": ["The moments are spins alone, and a site's is that within a sphere whose radius is about 0.4 of its atom's shortest bond.", "A label such as U4 counts that element's sites, in the structure's order.", "The values with spin–orbit coupling rest on a further run, with no atom moved and the spins started along c. All the others leave it out. A small change in an actinide's spin doesn't show that the coupling matters little.", "The moments on uranium are the spins alone, without the orbital moment, which opposes the spin and is usually as large or larger. The real moments on uranium, and their order, may be quite different, or they may vanish.", "The ground state's band edges weren't searched for again with spin–orbit coupling, so its gap with that may be too wide. The ground state's two gaps alone don't show whether spin–orbit coupling has inverted the bands.", "In our tests on UO₂, CeO₂ and CeF₃, the gap in r²SCAN+U was about 1 to 3 eV too narrow (against the measured gaps in Chen and Kaltsoyannis, J. Phys. Chem. C 126, 11426, 2022; Lukens et al., Chemical Science, 2023; and Itoh et al., Journal of Luminescence, 2009).", "With spin–orbit coupling a gap in r²SCAN+U is usually too narrow, unless the bands are inverted, so it needn't be nearer the real one than the gap without.", "With a U, an order of the f orbitals can distort a crystal far more than it really does."], "caution": "Some of these results are doubtful; see the notes after them.", "values": {"magnetic_order": "ferromagnetic", "kind_of_order_is_decided_in_this_method": false, "net_moment_μB_per_formula_unit": 4.0, "magnetisation_T": 0.14, "site_moments_μB": {"U4": 0.9, "U3": 1.57, "U1": 0.92, "U2": 0.86, "O3": -0.03, "O4": -0.03, "O7": -0.03, "O5": -0.05, "O6": -0.04, "O1": -0.04, "O2": -0.03}, "with_spin_orbit": {"sizes_of_spin_moments_μB": {"U": {"from": 0.81, "to": 1.45}}, "net_spin_moment_μB_per_formula_unit": 3.77}, "without_it_on_the_same_k_points": {"sizes_of_spin_moments_μB": {"U": {"from": 0.86, "to": 1.57}}, "net_spin_moment_μB_per_formula_unit": 4.0}}, "structure": {"cell": {"a": 12.327, "b": 12.208, "c": 8.651, "beta": 90.03}, "sites": [["Ba", "4i", 0.2472, 0, 0.2445], ["Ba", "4i", 0.2533, 0, 0.7481], ["Ba", "8j", 0.0032, 0.2498, 0.2471], ["Mg", "2a", 0, 0, 0], ["Mg", "2d", 0, 0.5, 0.5], ["U", "2b", 0, 0.5, 0], ["U", "2c", 0, 0, 0.5], ["U", "4e", 0.25, 0.25, 0], ["U", "4f", 0.25, 0.25, 0.5], ["O", "4i", 0.0316, 0, 0.7349], ["O", "4i", 0.469, 0, 0.2436], ["O", "8j", 0.1219, 0.3775, 0.0407], ["O", "8j", 0.1248, 0.1242, 0.4576], ["O", "8j", 0.1258, 0.1259, 0.0311], ["O", "8j", 0.1297, 0.3716, 0.468], ["O", "8j", 0.2133, 0.2479, 0.7412]], "relaxed_in": "r²SCAN+U (U = 1 eV on uranium)", "starting_structure": "a calculated one from the Alexandria database"}, "ground_state": {"method": "r²SCAN+U", "program": "dft", "energy_above_hull_meV_per_atom": 18}, "notes_on_the_results": {"notes": ["By their coarse meshes of k-points, the list's energies can be several meV off.", "The runs in the list of orders had another structure, spin state or filling of the orbitals than the ground state, so their energies don't measure the coupling of its spins.", "The crystal's relaxation began in space group Im-3m with 20 atoms in the primitive cell, and didn't keep that symmetry.", "The magnetic order is undecided, since the lowest states are too close to rank with confidence. One of them has a net moment of 2.0 μB per formula unit, and the values are for another. The pairs that O bridges at over 140° are U–O–U at 4.33 Å (156 to 162°).", "This is the lowest state found from 19 collinear starts. The list's distances and energies, per U, are from rougher runs with fewer k-points, on one structure from earlier in the search, far from the final one. With the two compared states relaxed and with the full k-points, the best other state (spins opposed in 2/3 of the pairs at 4.33 Å, none at 6.10 Å and all at 6.13 Å) lies within 0.1 meV per U of it. The gap depends on the order: in r²SCAN+U and on the same k-points, another state, with a net moment of 2.0 μB per formula unit, has a gap that is 0.19 eV wider. The list leaves out further states, from +30 up. In the list, the states at +1.8 and +31 are metals.", "Parallel spins gain 103 meV per U by a distortion that changes the crystal's symmetry, to which an opposed order led, and the comparison allows for that. Much of that gain may come from another filling of the f orbitals, and not from the atoms' moves.", "The electrons with a U may settle in several states, and this is the lowest that a search found in this cell. The orbitals with a U have less symmetry than the starting structure, and the atoms were free to follow."]}}